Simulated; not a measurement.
{"series": "H that takes the H off one passivated site (at H103, a dangling bond on Ga, backed by three As) in a stack of HfO₂ on GaAs(110), by that H", "what_changes": "that H", "about": "These values are gathered from the members' own records, and the series may have further members that aren't given here. A pair of members is compared in the methods that have both. The methods disagree on it if two put it in opposite orders, each by more than any stated margin, and it's otherwise too close to tell if one is within that margin. Signs are counted likewise. A percentage is null where the mean size is within the margin. Agreement between methods doesn't show that they're right.", "quantities": [{"quantity": "the barrier from the start, in eV", "methods_and_checks": ["Plane-wave PAW DFT, with waves that fade out about a cutoff of 510 eV and end at 561, the one k-point (¼, ¼, ¼) and 0.01 eV of Gaussian smearing. A learned potential proposed each route, and r²SCAN and HSE06 each relaxed its ends and its elastic band, unless a member's note says otherwise. The other hybrids are single points on HSE06's path, and the other functionals on r²SCAN's. Each member has its own lowest route, so the partner atoms can differ, as well as what the series changes. A route has a start and an end. Each is this route's own local minimum, with the reactants or the products side by side, and their lowest form can lie well under it. A site alone was relaxed once from the clean stack's structure, with no search for lower forms. Against 10 measured activation energies of H₂'s reaction with dangling bonds and of the H's loss, with zero-point terms, HSE06 was 0.35 eV off on average (16% of their size). That missed our marks, but beat predicting no change between like cases. The others' mean misses were: HISS 0.36 eV (17%), r²SCAN 0.39 eV (18%). At the Si and Ge of a channel, its barriers counted from H₂ in the gas were on average 0.33 eV too low (21%), and its energies to free an H atom 0.48 eV too high (18%). Some of the measured barriers count from H₂ dissolved in the oxide, which could move that first error by 0.1 eV (6%) either way. Those are all in Si, SiGe, SiC or SiO₂, and no other material's, passivant's or step's energy was checked. For HfO₂ on GaAs(110), the HSE06 barrier for holes from GaAs into amorphous HfO₂, as a mean over its interfaces, is 0.92 eV (38%) over the median of 3 laboratories' measurements, which span 0.8 eV. For HfO₂ on GaAs(110), the HSE06 barrier for electrons from the valence edge of GaAs into amorphous HfO₂, as a mean over its interfaces, is 1.04 eV (32%) under one laboratory's measurement. On HfO₂ on GaAs(110): Its faces' As was allowed to bond to the film's metal but not to O, which sets a large dipole. One As atom there is threefold. In HSE06 the film's bands, and probably its defects' levels with them, lie 1.1 eV lower against the channel than on a cation-terminated (001) face, and the barrier for electrons is 1.0 eV in place of 2.1."], "members": [{"member": "H in a bond of the channel, with the charge +1", "note": "The step is Ga–H + H in a bond of the channel → bare Ga + H₂, in a cell of charge +1. In HSE06 and r²SCAN H219 starts on As95 alone, and not midway in a bond.", "HSE06": 0.56, "HISS": 0.74, "r²SCAN": 0.49}, {"member": "a proton on an anion", "note": "The step is Ga–H + H on an anion → bare Ga + H₂, in a cell of charge +1. In r²SCAN another route's start, with the reactants placed otherwise, lies 0.18 eV under this one's, so the barrier from there is that much higher.", "HSE06": 0.55, "HISS": 0.65, "r²SCAN": 0.44}], "agreement": {"margin": 0.05, "all methods": {"on_each_member's_sign": {"agree": 2, "disagree": 0}, "on_each_pair's_order": {"agree": 0, "disagree": 0, "too_close_to_tell": 1}}, "HISS against HSE06": {"on_each_member's_sign": {"agree": 2, "disagree": 0}, "on_each_pair's_order": {"agree": 0, "disagree": 0, "too_close_to_tell": 1}, "mean_difference": 0.14, "mean_absolute_difference_as_percent_of_the_mean_size": 25.2, "mean_absolute_difference_in_changes_between_members_as_percent_of_their_mean_size": null}, "r²SCAN against HSE06": {"on_each_member's_sign": {"agree": 2, "disagree": 0}, "on_each_pair's_order": {"agree": 0, "disagree": 0, "too_close_to_tell": 1}, "mean_difference": -0.09, "mean_absolute_difference_as_percent_of_the_mean_size": 16.2, "mean_absolute_difference_in_changes_between_members_as_percent_of_their_mean_size": null}}}, {"quantity": "the reverse barrier, in eV", "methods_and_checks": ["Plane-wave PAW DFT, with waves that fade out about a cutoff of 510 eV and end at 561, the one k-point (¼, ¼, ¼) and 0.01 eV of Gaussian smearing. A learned potential proposed each route, and r²SCAN and HSE06 each relaxed its ends and its elastic band, unless a member's note says otherwise. The other hybrids are single points on HSE06's path, and the other functionals on r²SCAN's. Each member has its own lowest route, so the partner atoms can differ, as well as what the series changes. A route has a start and an end. Each is this route's own local minimum, with the reactants or the products side by side, and their lowest form can lie well under it. A site alone was relaxed once from the clean stack's structure, with no search for lower forms. Against 10 measured activation energies of H₂'s reaction with dangling bonds and of the H's loss, with zero-point terms, HSE06 was 0.35 eV off on average (16% of their size). That missed our marks, but beat predicting no change between like cases. The others' mean misses were: HISS 0.36 eV (17%), r²SCAN 0.39 eV (18%). At the Si and Ge of a channel, its barriers counted from H₂ in the gas were on average 0.33 eV too low (21%), and its energies to free an H atom 0.48 eV too high (18%). Some of the measured barriers count from H₂ dissolved in the oxide, which could move that first error by 0.1 eV (6%) either way. Those are all in Si, SiGe, SiC or SiO₂, and no other material's, passivant's or step's energy was checked. For HfO₂ on GaAs(110), the HSE06 barrier for holes from GaAs into amorphous HfO₂, as a mean over its interfaces, is 0.92 eV (38%) over the median of 3 laboratories' measurements, which span 0.8 eV. For HfO₂ on GaAs(110), the HSE06 barrier for electrons from the valence edge of GaAs into amorphous HfO₂, as a mean over its interfaces, is 1.04 eV (32%) under one laboratory's measurement. On HfO₂ on GaAs(110): Its faces' As was allowed to bond to the film's metal but not to O, which sets a large dipole. One As atom there is threefold. In HSE06 the film's bands, and probably its defects' levels with them, lie 1.1 eV lower against the channel than on a cation-terminated (001) face, and the barrier for electrons is 1.0 eV in place of 2.1."], "members": [{"member": "H in a bond of the channel, with the charge +1", "note": "The step is Ga–H + H in a bond of the channel → bare Ga + H₂, in a cell of charge +1. In HSE06 and r²SCAN H219 starts on As95 alone, and not midway in a bond.", "HSE06": 0.78, "HISS": 0.91, "r²SCAN": 0.7}, {"member": "a proton on an anion", "note": "The step is Ga–H + H on an anion → bare Ga + H₂, in a cell of charge +1. In r²SCAN another route's start, with the reactants placed otherwise, lies 0.18 eV under this one's, so the barrier from there is that much higher.", "HSE06": 0.34, "HISS": 0.42, "r²SCAN": 0.3}], "agreement": {"margin": 0.05, "all methods": {"on_each_member's_sign": {"agree": 2, "disagree": 0}, "on_each_pair's_order": {"agree": 1, "disagree": 0}}, "HISS against HSE06": {"on_each_member's_sign": {"agree": 2, "disagree": 0}, "on_each_pair's_order": {"agree": 1, "disagree": 0}, "mean_difference": 0.105, "mean_absolute_difference_as_percent_of_the_mean_size": 18.7, "mean_absolute_difference_in_changes_between_members_as_percent_of_their_mean_size": 11.4}, "r²SCAN against HSE06": {"on_each_member's_sign": {"agree": 2, "disagree": 0}, "on_each_pair's_order": {"agree": 1, "disagree": 0}, "mean_difference": -0.06, "mean_absolute_difference_as_percent_of_the_mean_size": 10.7, "mean_absolute_difference_in_changes_between_members_as_percent_of_their_mean_size": 9.1}}}, {"quantity": "the reaction energy, in eV", "methods_and_checks": ["Plane-wave PAW DFT, with waves that fade out about a cutoff of 510 eV and end at 561, the one k-point (¼, ¼, ¼) and 0.01 eV of Gaussian smearing. A learned potential proposed each route, and r²SCAN and HSE06 each relaxed its ends and its elastic band, unless a member's note says otherwise. The other hybrids are single points on HSE06's path, and the other functionals on r²SCAN's. Each member has its own lowest route, so the partner atoms can differ, as well as what the series changes. A route has a start and an end. Each is this route's own local minimum, with the reactants or the products side by side, and their lowest form can lie well under it. A site alone was relaxed once from the clean stack's structure, with no search for lower forms. Against 10 measured activation energies of H₂'s reaction with dangling bonds and of the H's loss, with zero-point terms, HSE06 was 0.35 eV off on average (16% of their size). That missed our marks, but beat predicting no change between like cases. The others' mean misses were: HISS 0.36 eV (17%), r²SCAN 0.39 eV (18%). At the Si and Ge of a channel, its barriers counted from H₂ in the gas were on average 0.33 eV too low (21%), and its energies to free an H atom 0.48 eV too high (18%). Some of the measured barriers count from H₂ dissolved in the oxide, which could move that first error by 0.1 eV (6%) either way. Those are all in Si, SiGe, SiC or SiO₂, and no other material's, passivant's or step's energy was checked. For HfO₂ on GaAs(110), the HSE06 barrier for holes from GaAs into amorphous HfO₂, as a mean over its interfaces, is 0.92 eV (38%) over the median of 3 laboratories' measurements, which span 0.8 eV. For HfO₂ on GaAs(110), the HSE06 barrier for electrons from the valence edge of GaAs into amorphous HfO₂, as a mean over its interfaces, is 1.04 eV (32%) under one laboratory's measurement. On HfO₂ on GaAs(110): Its faces' As was allowed to bond to the film's metal but not to O, which sets a large dipole. One As atom there is threefold. In HSE06 the film's bands, and probably its defects' levels with them, lie 1.1 eV lower against the channel than on a cation-terminated (001) face, and the barrier for electrons is 1.0 eV in place of 2.1."], "members": [{"member": "H in a bond of the channel, with the charge +1", "note": "The step is Ga–H + H in a bond of the channel → bare Ga + H₂, in a cell of charge +1. In HSE06 and r²SCAN H219 starts on As95 alone, and not midway in a bond.", "HSE06": -0.22, "HISS": -0.17, "r²SCAN": -0.2}, {"member": "a proton on an anion", "note": "The step is Ga–H + H on an anion → bare Ga + H₂, in a cell of charge +1. In r²SCAN another route's start, with the reactants placed otherwise, lies 0.18 eV under this one's, so the barrier from there is that much higher.", "HSE06": 0.2, "HISS": 0.23, "r²SCAN": 0.13}], "agreement": {"margin": 0.05, "all methods": {"on_each_member's_sign": {"agree": 2, "disagree": 0}, "on_each_pair's_order": {"agree": 1, "disagree": 0}}, "HISS against HSE06": {"on_each_member's_sign": {"agree": 2, "disagree": 0}, "on_each_pair's_order": {"agree": 1, "disagree": 0}, "mean_difference": 0.04, "mean_absolute_difference_as_percent_of_the_mean_size": 19.0, "mean_absolute_difference_in_changes_between_members_as_percent_of_their_mean_size": 4.8}, "r²SCAN against HSE06": {"on_each_member's_sign": {"agree": 2, "disagree": 0}, "on_each_pair's_order": {"agree": 1, "disagree": 0}, "mean_difference": -0.025, "mean_absolute_difference_as_percent_of_the_mean_size": 21.4, "mean_absolute_difference_in_changes_between_members_as_percent_of_their_mean_size": 21.4}}}]}